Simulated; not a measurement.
{"formula": "K4SnSe4", "space_group": "Pnma", "property": "relaxed structure and formation energy", "method": {"name": "r²SCAN+rVV10", "program": "dft"}, "notes": ["A learned potential took the relaxation's first steps, and DFT finished it. No distortion of lower symmetry was looked for, except any that an order of spins or orbitals brings, so the crystal may be unstable against one.", "The values with spin–orbit coupling rest on a further run, with no atom moved. All the others leave it out.", "The hull is built from a list of measured and predicted phases of these elements, in the same method. Most of those were relaxed by a learned potential and then loosely by DFT, which in a few left the potential's cell as it was.", "A label such as K1 counts that element's sites, in the structure's order.", "The formation energy is relative to bcc K, grey Sn and trigonal Se.", "The gap in r²SCAN+rVV10 is typically 20 to 30% too narrow, by our tests."], "structure": {"cell": {"a": 14.338, "b": 10.193, "c": 8.368}, "sites": [["K", "4a", 0, 0, 0], ["K", "4c", 0.0791, 0.25, 0.4903], ["K", "8d", 0.2238, 0.5492, 0.342], ["Sn", "4c", 0.3339, 0.25, 0.2398], ["Se", "4c", 0.17, 0.25, 0.1194], ["Se", "4c", 0.3245, 0.25, 0.5439], ["Se", "8d", 0.0826, 0.5475, 0.6469]], "relaxed_in": "r²SCAN+rVV10", "before_relaxation": {"source": "a calculated one from the Materials Project", "space_group": "Pnma", "cell": {"a": 14.774, "b": 10.302, "c": 8.359}, "sites": [["K", "4a", 0, 0, 0], ["K", "4c", 0.0768, 0.25, 0.4866], ["K", "8d", 0.2279, 0.5492, 0.3427], ["Sn", "4c", 0.3339, 0.25, 0.239], ["Se", "4c", 0.1738, 0.25, 0.1215], ["Se", "4c", 0.326, 0.25, 0.5433], ["Se", "8d", 0.0849, 0.5494, 0.6445]]}}, "values": {"formation_energy_eV_per_atom": -1.205, "energy_above_hull_meV_per_atom": 0, "cohesive_energy_eV_per_atom": 3.2, "band_gap_eV": 2.15, "gap_is_direct": true, "least_direct_gap_eV": 2.15, "density_g_per_cm3": 3.21, "volume_Å3_per_atom": 33.97, "magnetic_order": "none", "formation_energy_with_spin_orbit_eV_per_atom": -1.204, "band_gap_with_spin_orbit_eV": 2.1, "least_direct_gap_with_spin_orbit_eV": 2.1, "dimensions_of_bonding": 3, "is_polar": false, "nearest_neighbours_Å": {"Sn–Se": 2.51, "K–Se": 3.22}, "neighbours": {"K1": "6 Se (2 at 3.22, 2 at 3.60 and 2 at 3.67 Å) [KSe₆ octahedron, uneven bonds, angles 74 to 106°]", "K2": "6 Se at 3.30 to 3.55 Å", "K3": "6 Se at 3.26 to 3.77 Å and 1 Sn at 3.54 Å [KSe₆ octahedron, uneven bonds, angles 69 to 118°; 1 more Se at 4.50 Å]", "Sn": "4 Se (2 at 2.51, 1 at 2.55 and 1 at 2.56 Å) [SnSe₄ tetrahedron]", "Se1 and Se2": "1 Sn at 2.55 to 2.56 Å and 7 K at 3.30 to 3.77 Å", "Se3": "1 Sn at 2.51 Å and 5 K at 3.22 to 3.37 Å"}, "shortest_distances_of_other_pairs_Å": {"K–K": 3.89}, "lowest_mixture_of_other_formulas": [{"formula": "K6Sn2Se7", "space_group": "P2_1/c", "share_of_atoms": 0.667, "formation_energy_eV_per_atom": -1.146, "structure_is_from": "the Materials Project"}, {"formula": "K5Se3", "space_group": "I4/m", "share_of_atoms": 0.178, "formation_energy_eV_per_atom": -1.258, "structure_is_from": "the Materials Project"}, {"formula": "K3SnSe3", "space_group": "P2_1/c", "share_of_atoms": 0.156, "formation_energy_eV_per_atom": -1.18, "structure_is_from": "the Materials Project"}], "energy_above_that_mixture_meV_per_atom": -34}, "measured": ["Measured on K4SnSe4 (orthorhombic): density 3.13 g/cm³ (single crystal, calculated from X-ray cell)."], "notes_on_the_results": {"notes": ["Learned potentials relaxed some other structures of this formula and put them higher, and DFT didn't calculate them, so one may still be lower. The nearest is in space group P-42_1c, and is estimated to lie about 20 meV per atom higher.", "The relaxed crystal is itself among the listed phases, one from the Materials Project, and the Materials Project or the COD lists a sample in its space group.", "No moments survive from a start with parallel spins.", "The band gap is direct, at Γ."], "on_the_method": {"known_error": "On compounds with a large volume per atom in our tests, it missed measured formation enthalpies by 0.06 eV per atom and volumes by 1.7% on average. Its competing phases and elements may have used any of our builds. Put on one zero, their energies agreed within 0.13 meV per atom in nine of ten, but about one magnetic run in fifty ended in another state."}}, "run_times": {"relaxation_and_ground_state": ["The learned potential PET-MAD, first guess at the structure, which DFT may not use (36 atoms): 11 s on 4 vCPUs (Intel Xeon).", "r²SCAN+rVV10 single point, 3 runs (36 atoms): from 33 s (8 k-points) to 76 s (36 k-points) on 4 vCPUs (Intel Xeon), summing to 2.8 min.", "r²SCAN+rVV10 relaxation (36 atoms, 8 k-points, 6 steps): 46 s on 4 vCPUs (AMD EPYC 9R45).", "r²SCAN+rVV10 single point with band energies (36 atoms, 8 k-points, bands at 28 k-points): 3 s on one H100 GPU.", "r²SCAN+rVV10 single point with band energies (36 atoms, 8 k-points, bands at 4 k-points): 46 s on 4 vCPUs (Intel Xeon 6975P-C).", "r²SCAN+rVV10+SOC single point with band energies (36 atoms, 8 k-points, bands at 12 k-points): 64 s on 16 vCPUs (AMD EPYC).", "Together these used 35 vCPU-minutes and 3 s of an H100."]}}